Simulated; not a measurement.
{"formula": "Zr2Au3Zn5", "space_group": "Cmc2_1", "property": "Bader charges", "method": {"name": "r²SCAN, with Bader's analysis of the density", "program": "our DFT code", "known_error": "In our tests on over 100 crystals, our DFT code's and VASP's mean charges of an element differed by 0.01 e in the median, and by about 0.3 e at most, in perchlorates, where our DFT code's match a calculation with all the electrons."}, "notes": ["Sites are numbered by element in the order of the structure's list, and are given only where an element's atoms differ by 0.05 e or more.", "A Bader charge is not an oxidation state: in a salt it's usually smaller, and in an alloy it also counts how the atoms share the space.", "Our own script averages the atoms' charges, and gives any maximum of the density on a bond between two like atoms of a non-metal or metalloid to those atoms.", "Electrons between the atoms, as in an electride, count as an atom's unless the density has a maximum there.", "The values leave out spin–orbit coupling."], "caution": "The crystal's structure or ground state is in some doubt; see the notes after the results.", "values": {"mean_charges_e": {"Zr": 1.62, "Au": -1.33, "Zn": 0.15}, "charges_of_unlike_sites_e": {"Au1": -1.3, "Au2": -1.22, "Au3": -1.48, "Zn1": 0.0, "Zn2": 0.25, "Zn3": 0.06, "Zn4": 0.38, "Zn5": 0.06}, "mean_basin_volumes_Å3": {"Zr": 15.3, "Au": 23.5, "Zn": 14.0}}, "structure": {"cell": {"a": 4.327, "b": 24.676, "c": 6.405}, "sites": [["Zr", "4a", 0, 0.0096, 0.0094], ["Zr", "4a", 0, 0.3266, 0], ["Au", "4a", 0, 0.105, 0.2888], ["Au", "4a", 0, 0.2721, 0.4875], ["Au", "4a", 0, 0.4481, 0.2216], ["Zn", "4a", 0, 0.1072, 0.7042], ["Zn", "4a", 0, 0.2047, 0.1914], ["Zn", "4a", 0, 0.2052, 0.7869], ["Zn", "4a", 0, 0.3755, 0.5173], ["Zn", "4a", 0, 0.4494, 0.8043]], "relaxed_in": "r²SCAN", "starting_structure": "a calculated one from the Alexandria database"}, "ground_state": {"method": "r²SCAN", "program": "our DFT code", "energy_above_hull_meV_per_atom": 28, "magnetic_order": "ferromagnetic", "kind_of_order_is_decided_in_this_method": false}, "notes_on_the_results": {"notes": ["The remaining notes are on the crystal's structure and ground state.", "The magnetic order is undecided, since the lowest states are too close to rank with confidence. DFT often gives a metal weak moments that the real one lacks, so this one's may not be real."]}, "run_times": {"this_property": ["Our DFT code, r²SCAN single point with Bader charges (20 atoms, 336 k-points, spin-polarised): 1.8 min on 16 vCPUs (AMD EPYC)."]}}